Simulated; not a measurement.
{"formula": "MgRhIn4", "space_group": "I4/mcm", "property": "electric field gradients and quadrupole couplings", "method": {"name": "r²SCAN", "program": "dft", "known_error": "In our tests on 74 crystals, 83 quadrupole couplings of various elements lay typically 10% from the measured ones, and within 25% four times in five, though small ones can be far off."}, "notes": ["The gradients are for atoms at rest. Vzz is the tensor's principal value of largest size. A coupling is the size of eQVzz/h, for the isotope's tabulated quadrupole moment Q (Stone, IAEA, INDC(NDS)-0833, 2021).", "Spin–orbit coupling is left out, which can move the gradients at and beside In. In our tests it moved some heavy elements' by next to nothing, and Bi's in Bi₂Se₃ by over half."], "caution": "Some of these results are doubtful; see the notes after them.", "values": {"sites": {"Mg": {"Vzz_1e21_V_per_m2": -2.47, "asymmetry": 0.0, "isotope": "25Mg", "quadrupole_coupling_size_MHz": 11.9, "highest_NQR_line_MHz": 3.57}, "Rh": {"Vzz_1e21_V_per_m2": 2.85, "asymmetry": 0.0}, "In": {"Vzz_1e21_V_per_m2": -10.2, "asymmetry": 0.79, "Vzz_axis": "at right angles to c", "isotope": "115In", "quadrupole_coupling_size_MHz": 191, "highest_NQR_line_MHz": 30.1}}}, "structure": {"cell": {"a": 6.907, "c": 10.89}, "sites": [["Mg", "4c", 0, 0, 0], ["Rh", "4a", 0, 0, 0.25], ["In", "16l", 0.1579, 0.6579, 0.1423]], "relaxed_in": "r²SCAN", "starting_structure": "a calculated one, made by putting other elements into a structure from the Materials Project or the Crystallography Open Database and relaxing it with the learned potential PET-OMat"}, "ground_state": {"method": "r²SCAN", "program": "dft", "energy_above_hull_meV_per_atom": 10, "magnetic_order": "none"}, "notes_on_the_results": {"notes": ["By Löwdin's projections, In's p orbital along the axis of Vzz holds 0.82 electrons, and the two across it 0.65 each on average. These counts move charge from anions to cations, so they compare only between sites with like neighbours, and to about 0.03 electron. In our tests an imbalance of under 0.2 electron followed the gradient poorly.", "At Mg and Rh, a coarser mesh of k-points may change the gradient by up to a quarter, or by 0.04 × 10²¹ V/m² where it is small.", "The remaining notes are on the crystal's structure and ground state.", "Learned potentials relaxed some other structures of this formula and put them higher, and DFT didn't calculate them, so one may still be lower."]}, "run_times": {"this_property": ["r²SCAN single point with electric field gradients (12 atoms, 9×9×9 k-mesh): 13 s on 16 vCPUs (AMD EPYC).", "r²SCAN single point with electric field gradients (12 atoms, 7×7×7 k-mesh): 19 s on 4 vCPUs (AMD EPYC).", "r²SCAN single point (12 atoms, 7×7×7 k-mesh): 29 s on 4 vCPUs (AMD EPYC).", "Together these used 6.7 vCPU-minutes."]}}